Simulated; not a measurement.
{"formula": "As5Se8", "space_group": "F-43m", "property": "orbital make-up of the electronic states", "method": {"name": "r²SCAN+rVV10, with Löwdin's projections of the states", "program": "our DFT code", "known_error": "In our tests on 61 crystals, our DFT code and VASP agreed within 0.05 eV on a centre and 1 point on a share nine times in ten, but another choice of orbitals often changes a share by 10 to 60% of itself, and typically moves a centre by 0.1 eV, or by 0.3 for an early metal's d and 0.7 for a metal's p."}, "notes": ["Our DFT code projects the states on free atoms' orbitals, made orthogonal by Löwdin's method, and our own script averages over energy, so counts and shares are approximate.", "A shell's centre is the mean energy of the middle 80% of its filled states, over all its element's atoms, and its marks are the means around their 10% and 90% points. Its count includes its share of the bonds, so a formally empty shell has one too.", "Energies are from the Fermi level, and states are counted down to −17 eV. A shell may have gaps between its marks, so its centre is a mean and needn't be a level. Weight in a distant band can pull a mark far out, and the centre too.", "Densities of states are of both spins, and are converged to about 5%, except beside narrow peaks and in dips. Those at the Fermi level are averaged over about 0.1 eV, so beside a steep edge they take in its tail.", "The rest of the states lies in shells that aren't named, such as most elements' outer s, or in no orbital, as between the atoms.", "These states are calculated without spin–orbit coupling, which would split Se 4p."], "values": {"filled_shells": {"As 4s": {"electrons_per_atom": 1.9, "centre_eV": -10.94, "lower_mark_eV": -15.4, "upper_mark_eV": -2.6}, "As 4p": {"electrons_per_atom": 2.7, "centre_eV": null, "lower_mark_eV": null, "upper_mark_eV": -2.7}, "Se 4p": {"electrons_per_atom": 4.3, "centre_eV": -3.27, "lower_mark_eV": -7.1, "upper_mark_eV": -1.2}}, "states_at_the_fermi_level_per_eV_per_atom": 0.28, "mean_states_per_eV_per_atom_in_ranges_from_the_fermi_level": {"−1.5 to 0 eV": 0.32, "−0.3 to 0 eV": 0.22, "0 to 0.3 eV": 0.25, "0 to 1.5 eV": 0.29}, "shares_at_the_fermi_level_percent": {"Se 4p": 67, "As 4s": 18, "As 4p": 10, "the rest": 5}, "states_at_the_fermi_level_per_eV_per_atom_of_its_element": {"As 4s": 0.13, "As 4p": 0.074, "Se 4p": 0.3}}, "structure": {"cell": {"a": 11.023}, "sites": [["As", "4a", 0, 0, 0], ["As", "16e", 0.3859, 0.3859, 0.3859], ["Se", "16e", 0.1272, 0.1272, 0.1272], ["Se", "16e", 0.619, 0.619, 0.619]], "relaxed_in": "r²SCAN+rVV10", "starting_structure": "a calculated one from the Alexandria database"}, "ground_state": {"method": "r²SCAN+rVV10", "program": "our DFT code", "energy_above_hull_meV_per_atom": 92, "magnetic_order": "none"}, "notes_on_the_results": {"notes": ["Part of As 4p lies far down, among the s bands, which pull its lower mark down to −12.1 eV, and can pull its centre too, which comes out at −5.20 eV, so neither is given as a value.", "Within 1.5 eV of the Fermi level the density of states, per eV and atom and averaged over about 0.1 eV, is highest (1.15) at the upper end of that range. Unaveraged, it is under 0.002, as in a gap or a very light band, from about +0.32 to +0.82 eV."]}, "run_times": {"this_property": ["Our DFT code, r²SCAN+rVV10 single point with density of states (13 atoms, 6×6×6 k-mesh, 11×11×11 k-mesh for the density of states): 37 s on 16 vCPUs (AMD EPYC)."]}}